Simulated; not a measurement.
{"formula": "CuInZrS3", "space_group": "P2_1/m", "property": "effective masses", "method": {"name": "r²SCAN without spin–orbit coupling or phonons, as the bare bands' conductivity masses, averaged over each edge's carriers at 300 K", "program": "The DFT code and BoltzTraP2 26.3.1"}, "notes": ["A carrier's mass is the harmonic mean over directions.", "The distance to the next band is the least at one k-point, among the states within 0.1 eV of the edge.", "Coordinates of k are in the reciprocal axes of the conventional cell.", "The remaining notes are on the crystal's structure and ground state.", "r²SCAN puts Cu's and Ag's filled d levels too high, so such a compound's gap is typically 0.6 to 1.1 eV too narrow, and can close."], "caution": "Some of these results are doubtful; see the notes after them.", "structure": {"cell": {"a": 7.804, "b": 3.725, "c": 9.836, "beta": 112.27}, "sites": [["Cu", "2e", 0.0765, 0.25, 0.1023], ["In", "2e", 0.2819, 0.25, 0.8049], ["Zr", "2e", 0.6973, 0.25, 0.6631], ["S", "2e", 0.0774, 0.25, 0.3362], ["S", "2e", 0.5534, 0.25, 0.3725], ["S", "2e", 0.7623, 0.25, 0.9333]], "relaxed_in": "r²SCAN", "starting_structure": "a calculated one from the Open Quantum Materials Database"}, "values": {"electron_mass_mₑ": 0.85, "electron_masses_by_direction_mₑ": {"along b": 0.53, "at 4° from the normal to the bc plane": 0.83, "at 4° from c": 2.3}, "electron_density_of_states_mass_mₑ": 1.3, "effective_density_of_conduction_states_at_300_K_per_cm3": 3.8e+19, "conduction_bottom_at": "near k = (0.11, 0, 0.2)", "distance_to_the_next_conduction_band_eV": 0.14, "hole_mass_mₑ": 1.6, "hole_masses_by_direction_mₑ": {"along b": 0.78, "along [101]": 1.7, "at 15° from [10−1]": 24}, "hole_density_of_states_mass_mₑ": 3.2, "effective_density_of_valence_states_at_300_K_per_cm3": 1.5e+20, "valence_top_at": "Γ", "distance_to_the_next_valence_band_eV": 0.07}, "ground_state": {"method": "r²SCAN", "program": "dft", "energy_above_hull_meV_per_atom": 49, "magnetic_order": "none"}, "notes_on_the_results": {"notes": ["HSE06 puts the valence top at zone-boundary point k = (0.5, 0, −0.5), so the holes' masses may differ from these.", "The gap of these bands, 0.67 eV, is well under HSE06's with spin–orbit coupling, 1.19, so their edges may be other states than the real ones, or have other shapes."], "on_the_method": {"known_error": "These bands' gap is far from HSE06's, which our tests don't cover, and a light band's mass can then be off by a factor of two or more."}}, "run_times": {"this_property": ["r²SCAN single point with band energies, 5 runs (12 atoms, 100 k-points): from 10 s (bands at 72 k-points) to 23 s (bands at 320 k-points) on 16 vCPUs (AMD EPYC), summing to 81 s.", "r²SCAN single point with band energies (12 atoms, 100 k-points, bands at 1 k-point): 10 s on 4 vCPUs (AMD EPYC).", "BoltzTraP2, band interpolation and Boltzmann transport (12 atoms, 5 bands, 571 irreducible k-points): 8 s on 4 vCPUs (AMD EPYC).", "Together these used 23 vCPU-minutes."]}}